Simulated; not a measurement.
{"formula": "PbCdCoO4", "space_group": "Imma", "property": "magnetic ground state among collinear orders", "method": {"name": "r²SCAN+U (U = 2.3 eV on Co)", "program": "dft", "known_error": "On oxides and halides with a U in our tests, it told rightly whether a magnet has a net moment or is an antiferromagnet in 158 of 184, missed measured ordered moments by 0.3 μB on average, and gave an order to 10 of 11 that really have none. Its competing phases and elements may have used any of our builds. Put on one zero, their energies agreed within 0.13 meV per atom in nine of ten, but about one magnetic run in fifty ended in another state."}, "notes": ["The moments are spins alone, and a site's is that within a sphere whose radius is about 0.4 of its atom's shortest bond.", "The values with spin–orbit coupling rest on a further run, with no atom moved and the spins started along c. All the others leave it out.", "In our tests on oxides, the gap in r²SCAN with a U missed measured ones by 0.5 eV on average, and was about as often too wide as too narrow."], "caution": "Some of these results are doubtful; see the notes after them.", "values": {"magnetic_order": "antiferromagnetic", "kind_of_order_is_decided_in_this_method": true, "net_moment_μB_per_formula_unit": 0.0, "site_moments_μB": {"Co": [2.64, -2.64]}, "with_spin_orbit": {"sizes_of_spin_moments_μB": {"Co": 2.63}}, "without_it_on_the_same_k_points": {"sizes_of_spin_moments_μB": {"Co": 2.64}}, "list_of_orders": [{"order": "the ground state's order (spins opposed in all of the Co–Co pairs at 3.14 Å, none at 5.62 Å and none at 6.62 Å)", "energy_meV_per_magnetic_atom": -7.1}, {"order": "spins opposed in half of the Co–Co pairs at 3.14 Å, half at 5.62 Å and all at 6.62 Å", "energy_meV_per_magnetic_atom": -5.9}, {"order": "spins opposed in all of the Co–Co pairs at 3.14 Å, half at 5.62 Å and all at 6.62 Å", "energy_meV_per_magnetic_atom": -5.8}, {"order": "spins opposed in half of the Co–Co pairs at 3.14 Å, half at 5.62 Å and none at 6.62 Å", "energy_meV_per_magnetic_atom": -5.3}, {"order": "parallel spins", "energy_meV_per_magnetic_atom": 0}]}, "structure": {"cell": {"a": 6.287, "b": 6.616, "c": 9.096}, "sites": [["Pb", "4a", 0, 0, 0], ["Cd", "4e", 0, 0.25, 0.6411], ["Co", "4c", 0.25, 0.25, 0.25], ["O", "8h", 0, 0.0341, 0.2347], ["O", "8i", 0.2322, 0.25, 0.0129]], "relaxed_in": "r²SCAN+U (U = 2.3 eV on Co)", "starting_structure": "a calculated one from the Alexandria database"}, "ground_state": {"method": "r²SCAN+U", "program": "dft", "energy_above_hull_meV_per_atom": 46}, "notes_on_the_results": {"notes": ["By their coarse meshes of k-points, the list's energies can be several meV off.", "Spins are opposed in all of the Co–Co pairs at 3.14 Å. The spins form alternating (100) layers, 3.1 Å apart.", "This is the lowest state found from nine collinear starts. The list's distances and energies, per Co, are from rougher runs with fewer k-points, on the structure relaxed from parallel spins. With the full k-points, and relaxed only where that promised a gain, this state lies 7.0 meV per Co below parallel spins. Relaxing this order promised next to no gain, so its structure is the one to which the parallel start relaxed. The list leaves out further states, from −4.7 up.", "The electrons with a U may settle in several states, and this is the lowest that a search found in this cell.", "The ground state's band edges weren't searched for again with spin–orbit coupling, so its gap with that may be too wide."]}}